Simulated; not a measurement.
{"formula": "Sr5Fe3W2O15", "space_group": "I4/m", "property": "magnetic ground state among collinear orders", "method": {"name": "r²SCAN+U (U = 2.5 eV on Fe and 3 eV on W)", "program": "dft", "known_error": "On oxides and halides with a U in our tests, it told rightly whether a magnet has a net moment or is an antiferromagnet in 158 of 184, missed measured ordered moments by 0.3 μB on average, and gave an order to 10 of 11 that really have none. Its competing phases and elements may have used any of our builds. Put on one zero, their energies agreed within 0.13 meV per atom in nine of ten, but about one magnetic run in fifty ended in another state."}, "notes": ["The moments are spins alone, and a site's is that within a sphere whose radius is about 0.4 of its atom's shortest bond.", "A label such as Fe1 counts that element's sites, in the structure's order.", "The values with spin–orbit coupling rest on a further run, with no atom moved and the spins started along c. All the others leave it out."], "caution": "Some of these results are doubtful; see the notes after them.", "values": {"magnetic_order": "ferrimagnetic", "kind_of_order_is_decided_in_this_method": false, "net_moment_μB_per_formula_unit": 9.0, "magnetisation_T": 0.34, "site_moments_μB": {"Fe1": -3.92, "Fe2": 3.93, "Fe3": 3.71, "O1": 0.05, "O2": 0.06, "O3": 0.03, "O4": 0.06, "O5": 0.08, "O6": 0.08, "O7": 0.07}, "spin_polarisation_at_fermi_level_percent": -100, "whole_band_gap_of_the_insulating_spin_eV": 2.96, "with_spin_orbit": {"sizes_of_spin_moments_μB": {"Fe": {"from": 3.71, "to": 3.93}}, "net_spin_moment_μB_per_formula_unit": 9.0}, "without_it_on_the_same_k_points": {"sizes_of_spin_moments_μB": {"Fe": {"from": 3.71, "to": 3.93}}, "net_spin_moment_μB_per_formula_unit": 9.0}, "list_of_orders": [{"order": "the ground state's order (spins opposed in all of the Fe1–Fe3 pairs at 3.94 Å, all of the Fe1–Fe2 pairs at 4.00 Å, none of the Fe2–Fe3 pairs at 5.54 Å and none of the Fe3–Fe3 pairs at 5.57 Å)", "energy_meV_per_magnetic_atom": -94}, {"order": "spins opposed in all of the Fe1–Fe3 pairs at 3.94 Å, none of the Fe1–Fe2 pairs at 4.00 Å, all of the Fe2–Fe3 pairs at 5.54 Å and none of the Fe3–Fe3 pairs at 5.57 Å", "energy_meV_per_magnetic_atom": -70}, {"order": "spins opposed in half of the Fe1–Fe3 pairs at 3.94 Å, all of the Fe1–Fe2 pairs at 4.00 Å, half of the Fe2–Fe3 pairs at 5.54 Å and half of the Fe3–Fe3 pairs at 5.57 Å", "energy_meV_per_magnetic_atom": -67}, {"order": "parallel spins", "energy_meV_per_magnetic_atom": 0}]}, "structure": {"cell": {"a": 12.448, "c": 7.999}, "sites": [["Sr", "4d", 0, 0.5, 0.25], ["Sr", "16i", 0.095, 0.1922, 0.2387], ["Fe", "2a", 0, 0, 0], ["Fe", "2b", 0, 0, 0.5], ["Fe", "8h", 0.1029, 0.7018, 0], ["W", "8h", 0.2003, 0.4005, 0], ["O", "4e", 0, 0, 0.2558], ["O", "8h", 0.0632, 0.333, 0], ["O", "8h", 0.0671, 0.853, 0], ["O", "8h", 0.1293, 0.5389, 0], ["O", "8h", 0.272, 0.2651, 0], ["O", "8h", 0.3372, 0.473, 0], ["O", "16i", 0.0989, 0.6989, 0.2599]], "relaxed_in": "r²SCAN+U (U = 2.5 eV on Fe and 3 eV on W)", "starting_structure": "a guess, made by putting other elements into another crystal's structure, and relaxing or resizing it with learned potentials"}, "ground_state": {"method": "r²SCAN+U", "program": "dft", "energy_above_hull_meV_per_atom": 8}, "notes_on_the_results": {"notes": ["By their coarse meshes of k-points, the list's energies can be several meV off.", "The polarisation is averaged over about 0.1 eV, and is negative since it favours the minority spin.", "The magnetic order is undecided, since the lowest states are too close to rank with confidence. One of them has opposed spins and no net moment, and the values are for another. Spins are opposed in all of the Fe1–Fe3 pairs at 3.93 Å and in all of the Fe1–Fe2 pairs at 4.00 Å. The pairs that O bridges at over 140° are Fe–O–Fe at 3.93 Å (169°) and 4.00 Å (180°), all opposed.", "This is the lowest state found from 17 collinear starts. The list's distances and energies, per Fe, are from rougher runs with fewer k-points, on the structure relaxed from parallel spins. With the two compared states relaxed and with the full k-points, this state lies 96 meV per Fe below parallel spins. The list leaves out further states, from −66 up.", "The electrons with a U may settle in several states, and this is the lowest that a search found in this cell.", "It is a half-metal, with its gap in the majority spin.", "The crystal comes out as a metal with its U, which suits insulators: a U favours moments, and an order of charges or orbitals that would open a gap can be missed."]}}